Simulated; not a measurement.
{"formula": "TlBeMnTe3", "space_group": "Cmcm", "property": "plasma frequency and Fermi velocity", "method": {"name": "r²SCAN+rVV10", "program": "The DFT code and BoltzTraP2 26.3.1", "known_error": "In our tests on 28 metals, its plasma frequencies missed the measured ones by 13% in the median and were mostly too high, most of all in the magnets Fe and FeSn, at 1.7 and 2.6 times the measured."}, "notes": ["BoltzTraP2 interpolated the bands from 339 irreducible k-points. The sums over the Fermi surface are at 300 K, without spin–orbit coupling. The plasma frequency is Drude's, unscreened. All electrons are taken to have one mean free path λ, which isn't calculated. Correlations that make electrons heavier are left out.", "These are the figures of the magnetic order that is given, and can change much with that order.", "The remaining notes are on the crystal's structure and ground state.", "r²SCAN+rVV10 can give a metal moments that are too large, or that the real one lacks, and can choose the wrong order."], "values": {"plasma_frequency_eV": 2.14, "rms_fermi_velocity_1e5_m_per_s": 3.6, "resistivity_times_mean_free_path_1e-16_ohm_m2": 43.3, "lowest_plasma_frequency_eV": 1.73, "highest_plasma_frequency_eV": 2.38, "resistivity_times_mean_free_path_along_best_axis_1e-16_ohm_m2": 33.5, "resistivity_times_mean_free_path_along_worst_axis_1e-16_ohm_m2": 65.1, "spin_polarisation_of_current_percent": 97}, "structure": {"cell": {"a": 4.01, "b": 14.778, "c": 10.821}, "sites": [["Tl", "4c", 0, 0.2511, 0.25], ["Be", "4c", 0, 0.5398, 0.25], ["Mn", "4a", 0, 0, 0], ["Te", "4c", 0, 0.94, 0.25], ["Te", "8f", 0, 0.3741, 0.5566]], "relaxed_in": "r²SCAN+rVV10", "starting_structure": "a calculated one from the Open Quantum Materials Database"}, "ground_state": {"method": "r²SCAN+rVV10", "program": "dft", "energy_above_hull_meV_per_atom": 54, "magnetic_order": "ferromagnetic"}, "notes_on_the_results": {"notes": ["The plasma frequency is 2.38 eV along c, 2.25 along a and 1.73 along b, with a root mean square of 2.14.", "The resistivity times λ is 33.5 × 10⁻¹⁶ Ω m² along c, 41.5 along a and 65.1 along b, with a harmonic mean of 43.3.", "The mean plasma frequency is 2.12 eV for the majority spin and 0.27 eV for the minority spin, which add in squares. In these sums the two spins have 0.34 and 0.02 states per eV and atom, with root-mean-square velocities of 3.65 and 2.18 × 10⁵ m/s. With one relaxation time, the current's spin polarisation is 97%, in favour of the majority spin."]}, "run_times": {"this_property": ["r²SCAN+rVV10 single point with band energies, 5 runs (12 atoms, 288 k-points, spin-polarised): from 34 s (bands at 66 k-points) to 76 s (bands at 339 k-points) on 16 vCPUs (Intel Xeon), summing to 4.8 min.", "BoltzTraP2, band interpolation and Boltzmann transport, 3 runs (12 atoms): from 4 s (11 bands, 66 irreducible k-points) to 5 s (12 bands, 339 irreducible k-points) on 4 vCPUs (AMD EPYC), summing to 13 s.", "Together these used 78 vCPU-minutes."]}}